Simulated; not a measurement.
{"formula": "YAuSe2", "space_group": "Pc", "property": "orbital make-up of the electronic states", "method": {"name": "r²SCAN, with Löwdin's projections of the states", "program": "our DFT code", "known_error": "In our tests on 61 crystals, our DFT code and VASP agreed within 0.05 eV on a centre and 1 point on a share nine times in ten, but another choice of orbitals often changes a share by 10 to 60% of itself, and typically moves a centre by 0.1 eV, or by 0.3 for an early metal's d and 0.7 for a metal's p."}, "notes": ["Our DFT code projects the states on free atoms' orbitals, made orthogonal by Löwdin's method, and our own script averages over energy, so counts and shares are approximate.", "A shell's centre is the mean energy of the middle 80% of its filled states, over all its element's atoms, and its marks are the means around their 10% and 90% points. Its count includes its share of the bonds, so a formally empty shell has one too.", "Energies are from the valence-band top, and states are counted down to −12 eV, or −17 for Y 4d and Se 4p. A shell may have gaps between its marks, so its centre is a mean and needn't be a level. Weight in a distant band can pull a mark far out, and the centre too.", "The shares of the highest filled and the lowest empty state are means over any states that are degenerate with them. Those within 0.3 eV can differ, since a flatter band nearby can outweigh that state.", "The rest of the states lies in shells that aren't named, such as most elements' outer s, or in no orbital, as between the atoms. Most metals' empty p shells aren't projected on, so their neighbours' counts and shares take in part of that weight.", "The d shell of Y is wide enough to take in part of the neighbours' states, so its weight in the filled states can be too high.", "These states are calculated without spin–orbit coupling, which would split Au 5d and Se 4p."], "caution": "The crystal's structure or ground state is in some doubt; see the notes after the results.", "values": {"filled_shells": {"Y 4d": {"electrons_per_atom": 1.8, "centre_eV": null, "lower_mark_eV": null, "upper_mark_eV": -0.7}, "Au 5d": {"electrons_per_atom": 9.5, "centre_eV": -3.81, "lower_mark_eV": -5.2, "upper_mark_eV": -2.0}, "Se 4p": {"electrons_per_atom": 4.7, "centre_eV": -2.66, "lower_mark_eV": -5.3, "upper_mark_eV": -0.7}}, "shares_within_0.3_eV_of_the_valence_band_top_percent": {"Se 4p": 60, "Au 5d": 14, "Y 4d": 13, "the rest": 13}, "shares_within_0.3_eV_of_the_conduction_band_bottom_percent": {"Y 4d": 31, "Se 4p": 26, "Au 5d": 12, "the rest": 31}, "shares_of_the_highest_filled_state_percent": {"Se 4p": 54, "Y 4d": 18, "Au 5d": 13, "the rest": 15}, "shares_of_the_lowest_empty_state_percent": {"Y 4d": 29, "Se 4p": 25, "Au 5d": 12, "the rest": 35}}, "structure": {"cell": {"a": 6.512, "b": 3.968, "c": 7.644, "beta": 106.91}, "sites": [["Y", "2a", 0, 0.0013, 0], ["Au", "2a", 0.3832, 0.4996, 0.5955], ["Se", "2a", 0.3682, 0.0952, 0.3416], ["Se", "2a", 0.8405, 0.4923, 0.7105]], "relaxed_in": "r²SCAN", "starting_structure": "a calculated one from the Alexandria database"}, "ground_state": {"method": "r²SCAN", "program": "our DFT code", "energy_above_hull_meV_per_atom": 104, "magnetic_order": "none"}, "notes_on_the_results": {"notes": ["Part of Y 4d lies far down, among the s bands, which pull its lower mark down to −10.1 eV, and can pull its centre too, which comes out at −3.02 eV, so neither is given as a value.", "The remaining notes are on the crystal's structure and ground state.", "Another structure of this formula, one built by analogy with a form of YAgSe₂, in space group Pnma, lies 47 meV per atom below the crystal.", "At its size, the gap in r²SCAN is typically 20 to 40% too narrow, by our tests, and can be under half the real one."]}, "run_times": {"this_property": ["Our DFT code, r²SCAN single point with density of states (8 atoms, 160 k-points, 1,008-point k-mesh for the density of states): 59 s on 16 vCPUs (Intel Xeon)."]}}